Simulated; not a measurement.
{"formula": "AgIn2PSe2", "space_group": "I-4m2", "property": "point defect", "of": {"defect": "Se vacancy"}, "method": {"name": "HSE06 supercell at one k-point, with the atoms held where r²SCAN+rVV10 left them after a search in PBEsol, and corrected for its size", "program": "VASP 6.6.1, with our DFT code for the band gap and the permittivities, and pydefect 0.10.1 for the correction", "known_error": "Seven anion vacancies' levels were 0.5 eV from measured ones on average."}, "notes": ["Only the nearest neighbours are listed, so longer bonds may be left out.", "The remaining notes are on the crystal's structure and ground state.", "r²SCAN+rVV10 puts Cu's and Ag's filled d levels too high, so such a compound's gap is typically 0.6 to 1.1 eV too narrow, and can close."], "caution": "Some of these results are doubtful; see the notes after them.", "structure": {"cell": {"a": 4.18, "c": 18.456}, "sites": [["Ag", "2a", 0, 0, 0], ["In", "4e", 0, 0, 0.3289], ["P", "2c", 0, 0.5, 0.25], ["Se", "4f", 0, 0.5, 0.5865]], "relaxed_in": "r²SCAN+rVV10", "starting_structure": "a calculated one, made by putting other elements into a structure from the Materials Project or the Crystallography Open Database and relaxing it with the learned potential PET-OMat"}, "values": {"host_band_gap_eV": 0.86, "stable_charges": [2, 0], "transition_levels": [{"charges": "+2/0", "above_valence_band_eV": 0.27, "below_conduction_band_eV": 0.59}]}, "ground_state": {"method": "r²SCAN+rVV10", "program": "our DFT code", "energy_above_hull_meV_per_atom": 16, "magnetic_order": "none"}, "notes_on_the_results": {"notes": ["Charges from +2 to −2 were calculated, in a supercell of 54 atoms whose images lie 12.5 Å apart. There, at one mean-value k-point, away from Γ, VASP relaxed 13 defect structures with PBEsol, and then, with r²SCAN+rVV10, the best at each charge that the defect held. A relaxation stops, often at its first step in the second functional, once it is predicted to gain under 4 meV more in the first or 8 meV in the second, and that gain is counted. One that runs out of steps may have up to 50 meV left. The size correction (after Kumagai and Oba) uses a static permittivity of 10.1 to 11.3 by axis, from our DFT code's perturbation theory with r²SCAN. That functional gives this crystal a direct gap of only 0.37 eV, so the permittivity is a rough one, from a coarse k-mesh that avoids the points of high symmetry.", "VASP then ran HSE06 on five of the defect's structures and on the perfect cell, with the atoms held. Those are the states that were stable in r²SCAN or might become so, and the hybrid hasn't tested any other charge. The valence-band top is the perfect cell's highest level, moved by r²SCAN's step from its k-point to the true top, and the gap of 0.9 eV is HSE06's by our DFT code.", "As the Fermi level rises through the gap, the defect's charge goes from +2 to 0. (+2/0) lies 0.27 eV above the valence-band top and 0.59 eV below the conduction-band bottom. It takes more than one electron at once (negative U), and there the charge +1 lies 0.22 eV higher. No negative state was found to be stable in the gap (though the crossing (0/−1) lies only 0.09 eV inside the conduction band).", "Counting from the valence-band top, the study from r²SCAN+rVV10's energies, in the same gap, has (0/−1) at 0.84 eV.", "At a charge of +2, its 2 nearest In (at first 2.61 Å away) move about 0.5 Å outwards, and its 2 nearest Ag (at first 2.63 Å away) move about 0.65 Å outwards. At a charge of 0, one Ag atom nearby moves 1.1 Å towards the site, and then has 3 Se at 2.75 to 3.18 Å, 1 Ag at 2.76 Å and 2 In at 3.05 to 3.11 Å, while one other Ag atom moves 1.1 Å towards the site.", "That near the valence-band top, and at so high a charge, (+2/0) may not lie in the gap at all, given the error of the correction for the cell's size. Not every starting structure settled in the search for a distortion that traps an electron at a charge of +2, so a lower state at a charge of +1 may have been missed."]}, "run_times": {"this_property": ["Our DFT code, r²SCAN single point, 2 runs (6 atoms): 8 s (64 k-points) and 12 s (243 k-points) on 4 vCPUs (AMD EPYC).", "Our DFT code, r²SCAN single point with band energies, 4 runs (6 atoms): from 8 s (147 k-points, bands at 4 k-points) to 20 s (144 k-points, bands at 92 k-points) on 4 vCPUs (AMD EPYC), summing to 49 s.", "Our DFT code, HSE06 single point, 2 runs (6 atoms, 147 k-points): 35 to 42 s each on 16 vCPUs (AMD EPYC).", "Our DFT code, r²SCAN DFPT permittivity and Born charges with their ground state (6 atoms, 64 k-points): 3.1 min on 4 vCPUs (AMD EPYC).", "Our DFT code, r²SCAN DFPT Γ-point phonons with their ground state (6 atoms, 64 k-points): 12 min on 4 vCPUs (AMD EPYC).", "pydefect, finite-size charge corrections, 18 runs: 2 to 4 s each on 4 vCPUs, summing to 41 s.", "Its runs, timed or not, include those on the perfect crystal, and the semilocal search for the defect's structures."]}}